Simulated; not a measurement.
{"title": "The binding of Mg–Cl pairs in Cu", "host": {"structure": "face-centred cubic", "space_group": "Fm-3m (225)", "sites_in_the_supercell": 108, "its_shortest_side_Å": 10.7}, "method": "Plane-wave PAW DFT in VASP 6.6.1, at 0 K and with no zero-point energy, in one periodic supercell of the ideal crystal. The learned potential PET-MAD proposed starts, and r²SCAN relaxed them. PBEsol and RPBE are single points on those structures, scaled to each one's own volume, and might themselves prefer others. All three share r²SCAN's corrections for a denser k-mesh and for elastic images. Relaxations were at a fixed lattice, at 420 eV on a 2×2×2 shifted mesh. The pairs' began shaken, and any symmetry that they nearly ended with was then made exact. The guests' values are from final single points at 500 eV, on a 4×4×4 shifted mesh, with Gaussian smearing of 0.2 eV extrapolated to none. The denser mesh is 6×6×6 shifted, with r²SCAN's density held, so VASP warns of its stress and forces, which aren't used. The potential relaxed 16 placings of the pair, and r²SCAN 3 of those: the nearest few, and the potential's lowest. So a lower form, or a bound one further apart, can have been missed. Sites are compared without the correction for images, with a replaced atom going to the bulk. No run with a guest had spin.", "definitions": "A binding energy is the total energy of the two lone guests' cells, less that of the pair's cell and the perfect one, so it's positive where they attract. It's corrected for each cell's elastic energy with its periodic images, by point dipoles in an anisotropic continuum, from r²SCAN's stresses and stiffness in all three methods. Each guest is on the site that r²SCAN found lowest for it alone, of those listed as tried, and may shift in a pair. Only the lowest place of each sort is given, and another, such as a second kind of void, can lie within 0.03 eV. The host lacks only the atoms that the guests replace. No further vacancy, antisite or third guest takes part, and nothing precipitates, though any of those may lie far lower. Spins are collinear, with no spin–orbit coupling. A relaxation volume is that by which the free crystal would swell, and a moment is that in the atom's own sphere. A guest's neighbours are the host's atoms up to 0.35 Å beyond its nearest. A lone guest's offset of under 0.1 Å from its site may only be left from a shaken start.", "lab_check": "Pairs of two substitutional guests narrowly missed one of our marks against measurements. For five first-neighbour pairs of In in Cu and Ag, measured by perturbed angular correlation (tabulated by Baumvol et al., Phys. Rev. B 22, 5115), r²SCAN's mean error is 0.032 eV, or 29% of their mean binding, where the mark was 30%. But its mean error in their differences is 78% of the mean difference, where the mark was 70%. The sign is right in those five, and in five of six others of In in Ag (measured by Sternik and Królas). The sixth, In–Mn, attracts in the lab, while r²SCAN finds next to no binding. No other host, and no non-metal guest, was checked.", "known_errors": "The cell's size is probably the largest error. Going from 108 to 256 atoms moved r²SCAN's binding energy of the closest pair by 0.004 eV (2%) for Al–Al in Cu and 0.005 (10%) for Cu–Cu in Al, but by 0.08 (48%) for Ti–O in Al, whose greatest fell by 0.06 (60%). So one of under about 0.1 eV may be the cell's, even where the methods agree. Relaxing at the coarser settings can leave 0.02 eV, which is 20% of a weak binding of 0.1 eV. In five cases, denser meshes moved r²SCAN's by up to 0.024 eV (at most 14% of a case's largest), and the other two methods', with the shared correction, by up to 0.04 (at most 42%). In two, a higher cutoff with harder datasets moved them by up to 0.008 eV (5%). Those tests moved a lone guest's relaxation volume by up to 1.3 Å³ (20%). A harder search with the same potential, from another seed, found no lower pair in 6 of 6 cases. All these tests were in Al or Cu, but for one of the self-consistent mesh in Mo. Halving the smearing moves a binding energy by 0.005 eV on average (5% of a weak one), and by up to 0.025. No second code has repeated these values.", "host's_volume_per_atom_Å³": {"r²SCAN": 11.39, "PBEsol": 11.31, "RPBE": 12.41}, "lone_guests_in_r²SCAN": {"Mg": {"site": "in place of Cu", "neighbours_Å": "12 Cu at 2.58", "off_its_site_Å": 0.0, "Bader_charge": 1.53, "principal_elastic_dipoles_eV": [5.0, 5.0, 5.0]}, "Cl": {"site": "in place of Cu", "other_sites_tried_eV_above_it": {"between the sites": 2.42}, "neighbours_Å": "2 Cu at 2.59, 3 Cu at 2.60, 2 Cu at 2.62, 2 Cu at 2.63, 1 Cu at 2.64, 2 Cu at 2.65", "off_its_site_Å": 0.04, "Bader_charge": -0.61, "relaxation_volume_Å³": 8.8, "principal_elastic_dipoles_eV": [8.9, 9.0, 9.0]}}, "pairs": [{"distance_Å": 2.51, "binding_energy_eV": {"r²SCAN": 0.232, "PBEsol": 0.216, "RPBE": 0.223}, "of_which_the_corrections_eV": {"for_images": 0.024, "to_the_densest_mesh": 0.009}, "r²SCAN": {"their_sites'_distance_Å": 2.53, "shared_neighbours": 4, "host's_largest_move_Å": 0.16, "Mg": {"neighbours_Å": "5 Cu at 2.57, 1 Cu at 2.59, 1 Cu at 2.60, 4 Cu at 2.66", "off_its_site_Å": 0.01, "Bader_charge": 1.54}, "Cl": {"neighbours_Å": "1 Cu at 2.56, 2 Cu at 2.61, 2 Cu at 2.64, 2 Cu at 2.65, 2 Cu at 2.66, 2 Cu at 2.69", "off_its_site_Å": 0.06, "Bader_charge": -0.68}}}, {"distance_Å": 3.57, "binding_energy_eV": {"r²SCAN": -0.044, "PBEsol": -0.037, "RPBE": -0.019}, "of_which_the_corrections_eV": {"for_images": 0.02, "to_the_densest_mesh": 0.008}, "r²SCAN": {"their_sites'_distance_Å": 3.57, "shared_neighbours": 4, "host's_largest_move_Å": 0.12, "Mg": {"neighbours_Å": "4 Cu at 2.57, 4 Cu at 2.59, 4 Cu at 2.61", "off_its_site_Å": 0.03, "Bader_charge": 1.52}, "Cl": {"neighbours_Å": "4 Cu at 2.61, 4 Cu at 2.63, 4 Cu at 2.64", "off_its_site_Å": 0.03, "Bader_charge": -0.61}}}, {"distance_Å": 4.42, "binding_energy_eV": {"r²SCAN": 0.002, "PBEsol": 0.006, "RPBE": 0.013}, "of_which_the_corrections_eV": {"for_images": 0.021, "to_the_densest_mesh": 0.004}, "r²SCAN": {"their_sites'_distance_Å": 4.37, "shared_neighbours": 2, "host's_largest_move_Å": 0.1, "Mg": {"neighbours_Å": "4 Cu at 2.56, 1 Cu at 2.57, 4 Cu at 2.58, 2 Cu at 2.59, 1 Cu at 2.60", "off_its_site_Å": 0.03, "Bader_charge": 1.53}, "Cl": {"neighbours_Å": "6 Cu at 2.60, 2 Cu at 2.62, 2 Cu at 2.63, 2 Cu at 2.64", "off_its_site_Å": 0.02, "Bader_charge": -0.61}}}], "greatest_binding_energy_of_these_eV": {"r²SCAN": 0.232, "PBEsol": 0.216, "RPBE": 0.223}, "the_methods'_agreement": {"the_closest_form": "attracts in r²SCAN, PBEsol and RPBE", "each_method's_lowest_form": "attracts in r²SCAN, PBEsol and RPBE", "methods_that_prefer_another_form_than_r²SCAN's_by_over_0.02_eV": "none"}, "pairing_constant": {"about": "The number of pairs over the product of the lone guests' numbers, all three counted per host atom, in a dilute solution at equilibrium. It's summed over the listed forms that bind, each by its number of orientations, and has no vibrational or magnetic entropy, so it's good only to an order of magnitude at best. It's less sure where a lone guest rattles on its site, as F does in Cu, whose 24 orientations could as well count as one. The guests may not move fast enough to reach it.", "log10_at_100_°C": {"r²SCAN": 4.2, "PBEsol": 4.0, "RPBE": 4.1}, "log10_at_400_°C": {"r²SCAN": 2.8, "PBEsol": 2.7, "RPBE": 2.8}}, "atoms_near_r²SCAN's_lowest_pair_Å": "Mg 0.00 0.00 0.00; Cl 1.74 -1.81 0.00; Cu -0.06 -3.64 0.00; Cu -1.82 1.82 0.00; Cu 0.01 1.81 1.83; Cu 0.01 1.81 -1.83; Cu -1.82 -0.01 1.83; Cu -1.82 -0.01 -1.83; Cu 1.83 1.83 0.00; Cu -1.84 -1.83 0.00; Cu 1.80 -3.65 1.86; Cu 1.80 -3.65 -1.86; Cu -0.08 -1.84 1.92; Cu -0.08 -1.84 -1.92; Cu 3.63 0.05 0.00; Cu 3.65 -3.65 0.00; Cu 1.84 0.07 1.91; Cu 1.84 0.07 -1.91; Cu 3.64 -1.80 1.85; Cu 3.64 -1.80 -1.85", "run_times": ["a reference's energy against its size, by r²SCAN in VASP (1 atoms): 138 s on 32 vCPUs (AMD EPYC).", "a reference's energy against its size, by PBEsol in VASP (1 atoms): 50 s on 32 vCPUs (AMD EPYC).", "a reference's energy against its size, by RPBE in VASP (1 atoms): 55 s on 32 vCPUs (AMD EPYC).", "a relaxation by r²SCAN at the quick settings, in VASP, 10 runs (108 to 109 atoms): 539 to 4,954 s each on 32 vCPUs (AMD EPYC, Intel Xeon).", "the strained host, for its stiffness, by r²SCAN in VASP, 6 runs (1 atoms): 391 to 592 s each on 32 vCPUs (AMD EPYC).", "tests of the perfect cell for a distortion and a moment, by r²SCAN in VASP (108 atoms): 4,659 s on 32 vCPUs (AMD EPYC).", "a single point by r²SCAN at the final settings, and on a denser mesh with its density held, in VASP, 8 runs (108 to 109 atoms): 1,331 to 10,528 s each on 32 vCPUs (AMD EPYC, Intel Xeon).", "a search with the learned potential PET-MAD, 5 runs: 28 to 217 s each on 8 vCPUs (AMD EPYC, Intel Xeon).", "a single point by PBEsol at the final settings, in VASP, 6 runs (108 atoms): 366 to 2,578 s each on 32 vCPUs (AMD EPYC, Intel Xeon).", "a single point by RPBE at the final settings, in VASP, 6 runs (108 atoms): 449 to 2,378 s each on 32 vCPUs (AMD EPYC, Intel Xeon)."]}